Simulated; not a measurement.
{"formula": "Cs3Bi2Br9", "space_group": "P-3m1", "property": "an insulator's quasiparticle gap, as photoemission measures it", "method": {"name": "G₀W₀, starting from the crystal as relaxed in r²SCAN+rVV10", "program": "dft", "settings": {"start": "HSE06"}, "as_run": ["G₀W₀ from HSE06, by the DFT code, on the structure that r²SCAN+rVV10 relaxed in the DFT code, with the screening's full dependence on frequency and without spin–orbit coupling or phonons."], "by_quantity": ["band gap, least direct gap: G₀W₀ from HSE06"], "in_general": "One step of many-body perturbation theory corrects a starting functional's band edges for screened exchange and correlation. Excitons, phonons and spin–orbit coupling, which usually lower absorption edges, are left out. Started from r²SCAN it averaged 0.1 eV above 24 simple solids' measured gaps, and started from HSE06 0.3, scattering by 0.2. From r²SCAN, shallow filled d levels left gaps too narrow, by 1.4 eV in CuCl and 0.5 in ZnO, probably partly because our basis is incomplete. The DFT code calculates the quasiparticle levels. Our own scripts extrapolate them in plane waves and k-points, interpolate the corrections onto the crystal's denser bands, and for heavy atoms may estimate spin–orbit coupling from its effect in r²SCAN."}, "notes": ["G₀W₀ from HSE06, by the DFT code, on the structure that r²SCAN+rVV10 relaxed in the DFT code, with the screening's full dependence on frequency and without spin–orbit coupling or phonons."], "caution": "Some of these results are doubtful; see the notes after them.", "values": {"band_gap_by_G₀W₀_from_HSE06_in_eV": 4.24, "least_direct_gap_by_G₀W₀_from_HSE06_in_eV": 4.27, "excess_of_the_least_direct_gap_over_the_band_gap_by_G₀W₀_from_HSE06_in_eV": 0.03}, "structure": {"cell": {"a": 7.896, "c": 9.798}, "sites": [["Cs", "1a", 0, 0, 0], ["Cs", "2d", "1/3", "2/3", 0.336], ["Bi", "2d", "1/3", "2/3", 0.8068], ["Br", "3e", 0.5, 0, 0], ["Br", "6i", 0.1638, 0.8362, 0.6593]], "relaxed_in": "r²SCAN+rVV10", "starting_structure": "a measured one from the Crystallography Open Database"}, "notes_on_the_results": {"notes": ["Band gap by G₀W₀: 4.24 eV, indirect, from a point near k = (0.15, 0.04, 0) to Γ. At their nearest, the two edges' k-points lie 0.16 Å⁻¹ apart. The least direct gap is 4.27 eV, at Γ. Here k is in the reciprocal axes of the conventional cell.", "In HSE06, G₀W₀'s two edge states lie 3.12 eV apart. With bare exact exchange in place of HSE06's exchange and correlation they would lie 8.1 eV apart, so screening takes back 3.9 eV. The quasiparticles' weights Z are 0.80 at the top and 0.83 at the bottom.", "Convergence: 18 k-points, with the screening and the empty bands cut off at 100 eV, give an unconverged 4.04 eV. Extrapolating the mesh, from 8 and 18 points, changes that by −0.02 eV. Extrapolating the basis, by runs with harder PAW files and cutoffs of up to 260 eV on a coarser mesh, from r²SCAN, and by a remainder that is fitted to higher cutoffs in small cells, changes it by +0.22 eV. An edge lies between the mesh's points, where the correction is interpolated. The numerical error is about ±0.06 eV, mostly from the basis.", "Spin–orbit coupling narrows r²SCAN's gap by 0.86 eV."], "on_the_method": {"caveats": ["An edge lies between the mesh's points, where the correction is interpolated. The numerical error is about ±0.06 eV, mostly from the basis."], "uncertainty_of_the_calculation": {"band gap": "0.06 eV"}}}, "run_times": {"this_calculation": ["G₀W₀@HSE06 quasiparticle energies with their ground state, 2 runs (14 atoms, 1,261 bands, 100 eV screening cutoff): 74 s (2×2×2 k-mesh) and 2.0 min (18 k-points) on 16 vCPUs (AMD EPYC).", "G₀W₀@r²SCAN quasiparticle energies with their ground state, 2 runs (14 atoms, 1 k-point): 21 s (1,261 bands, 100 eV screening cutoff) and 61 s (1,406 bands, 105 eV screening cutoff) on 4 vCPUs (AMD EPYC).", "G₀W₀@r²SCAN quasiparticle energies with their ground state (14 atoms, 1 k-point, 2,659 bands, 165 eV screening cutoff): 50 s on 16 vCPUs (AMD EPYC).", "G₀W₀@r²SCAN quasiparticle energies with their ground state (14 atoms, 1 k-point, 5,150 bands, 260 eV screening cutoff): 90 s on 60 vCPUs (Intel Xeon).", "r²SCAN+rVV10 single point with band energies (14 atoms, 18 k-points, bands at 4 k-points): 6 s on 4 vCPUs (AMD EPYC).", "r²SCAN single point, 2 runs (14 atoms): 8 s (18 k-points) and 23 s (100 k-points) on 4 vCPUs (AMD EPYC).", "r²SCAN single point with band energies (14 atoms, 18 k-points, bands at 45 k-points): 11 s on 16 vCPUs (AMD EPYC).", "r²SCAN single point with band energies, 2 runs (14 atoms, 18 k-points): 5 s (bands at 2 k-points) and 18 s (bands at 15 k-points) on 4 vCPUs (AMD EPYC).", "r²SCAN+SOC single point with band energies (14 atoms, 18 k-points, with a search for the band edges over many further k-points): 15 s on 16 vCPUs (Intel Xeon).", "Together these used 2.9 vCPU-hours."]}}